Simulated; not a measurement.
{"formula": "Sr3Cr2NbO9", "space_group": "P-3m1", "property": "a calculation that gave no result", "of": {"calculation": "the electrons' response", "settings": {"functional": "hse06"}}, "method": {"name": "the electrons' response in HSE06, for the crystal as relaxed in r²SCAN+U (U = 1 eV on Cr)", "program": "dft"}, "notes": ["The remaining notes are on the crystal's structure and ground state.", "r²SCAN+U can choose the wrong magnetic order, or give one to a crystal that really has none."], "caution": "The crystal's structure or ground state is in some doubt; see the notes after the results.", "structure": {"cell": {"a": 5.513, "c": 6.769}, "sites": [["Sr", "1a", 0, 0, 0], ["Sr", "2d", "1/3", "2/3", 0.322], ["Cr", "2d", "1/3", "2/3", 0.8425], ["Nb", "1b", 0, 0, 0.5], ["O", "3e", 0.5, 0, 0], ["O", "6i", 0.1683, 0.8317, 0.669]], "relaxed_in": "r²SCAN+U (U = 1 eV on Cr)", "starting_structure": "a calculated one from the Alexandria database"}, "ground_state": {"method": "r²SCAN+U", "program": "dft", "energy_above_hull_meV_per_atom": 17, "magnetic_order": "antiferromagnetic"}, "notes_on_the_results": {"notes": ["The electrons, or their response, did not reach self-consistency.", "The remaining notes are on the crystal's structure and ground state.", "The pattern of the opposed spins is in doubt, since the order that was lowest in rougher runs seems to lack a change of structure by which the ground state gained.", "In its magnetic order, a distortion strains the crystal by up to 1.0% and shifts atoms by up to 0.05 Å, which is averaged out in the structure that is given.", "In our tests on oxides of tetravalent or pentavalent Cr, so narrow a gap in r²SCAN with a U was typically a quarter of HSE06's. So it may be several times too narrow, though the only one that we could set against measurement was too wide."]}, "run_times": {"this_calculation": ["HSE06 single point (30 atoms, 24 k-points, spin-polarised): 30 min on 16 vCPUs (Intel Xeon).", "HSE06 DFPT permittivity and Born charges with their ground state, stopped by an error, 2 runs (30 atoms, 24 k-points, spin-polarised): 24 min each on 32 vCPUs (Intel Xeon).", "Together these used 33 vCPU-hours."]}}